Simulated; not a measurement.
{"formula": "CrTiO4(SO4)", "space_group": "P1", "property": "band gap under pressure", "method": {"name": "r²SCAN, from cells of slightly less and more volume with the shape and atoms relaxed, at 0 K", "program": "dft", "known_error": "In our tests of r²SCAN on nine mostly stiff crystals without moments, the gap's dE/d ln V was on average 1.0 eV from the measured one and its dE/dP 7 meV per GPa, though a soft crystal's error per GPa can be many times that."}, "notes": ["The remaining notes are on the crystal's structure and ground state.", "The gap in r²SCAN is typically 20 to 30% too narrow, by our tests."], "caution": "The crystal's structure or ground state is in some doubt; see the notes after the results.", "values": {"gap_slope_with_pressure_meV_per_GPa": 44.8, "gap_slope_with_log_volume_eV": -1.52, "least_direct_gap_slope_with_log_volume_eV": -1.48, "hydrostatic_bulk_modulus_GPa": 33.9}, "structure": {"cell": {"a": 8.6, "b": 8.631, "c": 8.843, "alpha": 116.55, "beta": 91.44, "gamma": 119.31}, "sites": [["Cr", "1a", 0, 0, 0], ["Cr", "1a", 0.0614, 0.5901, 0.4978], ["Cr", "1a", 0.7589, 0.0004, 0.478], ["Ti", "1a", 0.1661, 0.0854, 0.6657], ["Ti", "1a", 0.3738, 0.4878, 0.3043], ["Ti", "1a", 0.8637, 0.4965, 0.8261], ["S", "1a", 0.2373, 0.5316, 0.9768], ["S", "1a", 0.4891, 0.2998, 0.5007], ["S", "1a", 0.5379, 0.2879, -0.0092], ["O", "1a", 0.0024, 0.5693, 0.669], ["O", "1a", 0.0512, 0.9905, 0.8185], ["O", "1a", 0.0905, 0.579, 0.9769], ["O", "1a", 0.1627, 0.8374, 0.5483], ["O", "1a", 0.1946, 0.1839, 0.1741], ["O", "1a", 0.1596, 0.3351, 0.8001], ["O", "1a", 0.213, 0.5217, 0.4423], ["O", "1a", 0.2288, 0.4764, 0.1163], ["O", "1a", 0.3015, 0.1954, 0.5271], ["O", "1a", 0.4071, 0.2446, 0.8403], ["O", "1a", 0.4183, 0.6977, 0.0061], ["O", "1a", 0.5111, 0.154, 0.3601], ["O", "1a", 0.4998, 0.4633, 0.4716], ["O", "1a", 0.4916, 0.1042, -0.0129], ["O", "1a", 0.5389, 0.4474, 0.1574], ["O", "1a", 0.5481, 0.7795, 0.4173], ["O", "1a", 0.6358, 0.4229, 0.6757], ["O", "1a", 0.7286, 0.4015, 0.973], ["O", "1a", 0.7795, 0.0466, 0.3266], ["O", "1a", 0.7911, 0.2039, 0.6609], ["O", "1a", 0.8503, 0.0527, 0.0241], ["O", "1a", 0.8818, 0.4502, 0.3359], ["O", "1a", 0.914, 0.7632, 0.9726], ["O", "1a", 0.9273, 0.9637, 0.5144]], "relaxed_in": "r²SCAN", "starting_structure": "a calculated one from the Materials Project"}, "ground_state": {"method": "r²SCAN", "program": "dft", "energy_above_hull_meV_per_atom": 26, "band_gap_eV": 2.0, "magnetic_order": "none"}, "notes_on_the_results": {"notes": ["With 2% less and more volume (steps of 0.02 in ln V), and the shape and atoms relaxed, the pressure changes by +0.68 and −0.68 GPa, which is a bulk modulus of 33.9 GPa. Each 1% of volume changes a by 0.34%, b by 0.38% and c by 0.28%, and the angles too.", "The r²SCAN gap changes by +30 meV when squeezed and by −31 meV when stretched, so dE/d ln V is −1.52 eV and dE/dP is 44.8 meV per GPa.", "The least direct gap changes by +28 meV when squeezed and by −31 meV when stretched, so its dE/d ln V is −1.48 eV and its dE/dP is 43.7 meV per GPa.", "The remaining notes are on the crystal's structure and ground state.", "The crystal's relaxation moved far from the starting structure."]}, "run_times": {"this_property": ["r²SCAN relaxation in a fixed cell, 11 runs (33 atoms, 100 k-points): from 1.8 min (5 steps) to 9.4 min (8 steps) on 16 vCPUs, summing to 39 min.", "r²SCAN single point with band energies, 3 runs (33 atoms, 3×3×3 k-mesh, bands at 51 k-points): 28 to 49 s each on 16 vCPUs, summing to 1.9 min.", "Together these used 11 vCPU-hours."]}}